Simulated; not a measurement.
{"formula": "Pd2Ag", "space_group": "I4/mmm", "property": "surface energy and work function", "of": {"face": "(1 0 1)", "termination": "half a plane of Ag, with Pd at 0.89 Å beneath it as cut"}, "method": {"name": "r²SCAN on a slab", "program": "dft", "known_error": "In our r²SCAN tests, work functions were 0.2 eV too low on average and up to 0.7 (37 faces of 16 crystals), and five elements' mean surface energies within 21% of measurement; compounds' are untested."}, "notes": ["The surface stress is rough: in our test on one face of a metal, it went from 0.8 to 1.9 N/m with the mesh and the thickness.", "The cut leaves half of one plane on each side, and a face that ends in a whole plane can have very different values.", "The cut breaks 23.1 Pd–Ag (2.85 Å), 23.1 Pd–Pd (2.78 Å) and 5.8 Ag–Ag (2.78 Å) bonds per nm², for the two new faces together.", "The slab is bare and stoichiometric. A learned potential (PET-OMat) chose its cut and starting positions, from which r²SCAN relaxed it. A reconstruction may have been missed, and no other thickness was tried."], "values": {"surface_energy_J_per_m2": 1.54, "work_function_eV": 4.7, "tensile_surface_stress_averaged_over_directions_N_per_m": 1.3, "outer_atoms_move_out_from_slab_middle_A": {"Ag": -0.04}}, "structure": {"cell": {"a": 2.775, "c": 12.18}, "sites": [["Pd", "4e", 0, 0, 0.3306], ["Ag", "2a", 0, 0, 0]], "relaxed_in": "r²SCAN", "starting_structure": "a calculated one from the Alexandria database", "slab": {"atoms": 36, "thickness_A": 16.2, "surface_cell": {"a": 2.78, "b": 12.49, "gamma": 90.0}}}, "ground_state": {"method": "r²SCAN", "program": "dft", "energy_above_hull_meV_per_atom": 12, "magnetic_order": "none"}, "notes_on_the_results": {"notes": ["Another cut of this face gives 1.5 J/m²."]}, "run_times": {"this_property": ["The learned potential PET-OMat, first guess at the structure, which DFT may not use (3 atoms): 8 s on 4 vCPUs (AMD EPYC).", "The learned potential PET-OMat, screening and relaxations of candidate slabs, 3 runs (at most 112 atoms): from 19 s (1 face) to 66 s (13 faces) on 16 vCPUs, summing to 1.9 min.", "r²SCAN relaxation in a fixed cell, 3 runs (cell with vacuum): from 36 s (21 atoms, 65 k-points, 4 steps) to 73 s (36 atoms, 39 k-points, 3 steps) on 16 vCPUs (Intel Xeon), summing to 2.6 min.", "r²SCAN relaxation in a fixed cell (9 atoms, 169 k-points, cell with vacuum, 4 steps): 63 s on 4 vCPUs (Intel Xeon).", "r²SCAN single point, 3 runs (cell with vacuum): from 60 s (18 atoms, 180 k-points) to 1.8 min (36 atoms, 100 k-points) on 16 vCPUs (Intel Xeon), summing to 4.4 min.", "r²SCAN single point, 5 runs: from 79 s (3 atoms, 4,400 k-points) to 2.5 min (3 atoms, 4,640 k-points) on 4 vCPUs (Intel Xeon), summing to 9.1 min.", "Together these used 3.1 vCPU-hours.", "These runs were for 4 cuts of its faces together."]}}